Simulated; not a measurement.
{"formula": "CsRbSiTeSeS", "space_group": "C2/m", "property": "spin–orbit splittings at the band edges", "method": {"name": "r²SCAN with spin–orbit coupling", "program": "dft", "known_error": "In our tests on 11 semiconductors with no atom heavier than tellurium, r²SCAN's split-off energies were typically 5% under the measured ones (in Carrier and Wei, arXiv:cond-mat/0403409), while its gaps are usually too narrow, and its spin splittings have had only one test against measurement (Sakano et al., arXiv:1205.3005)."}, "notes": ["The bands, and so the gap, were made self-consistent with spin–orbit coupling, with no atom moved.", "The crystal has an inversion, which with time reversal keeps every level twofold, so no band's spins are split.", "Coordinates of k are in the reciprocal axes of the conventional cell.", "The remaining notes are on the crystal's structure and ground state.", "The gap in r²SCAN+rVV10 is typically 20 to 30% too narrow, by our tests."], "structure": {"cell": {"a": 14.245, "b": 7.263, "c": 10.451, "beta": 127.37}, "sites": [["Cs", "4i", 0.2294, 0, 0.8413], ["Rb", "4i", 0.4257, 0, 0.642], ["Si", "4i", 0.1109, 0, 0.1705], ["Te", "4i", 0.1033, 0, 0.3991], ["Se", "4i", 0.2903, 0, 0.2334], ["S", "4g", 0, 0.2232, 0]], "relaxed_in": "r²SCAN+rVV10", "starting_structure": "a calculated one from the Open Quantum Materials Database"}, "values": {"r²SCAN_gap_without_the_coupling_eV": 2.42, "r²SCAN_gap_with_the_coupling_eV": 2.35, "valence_top_at": "zone-boundary point k = (1, 0, 0)", "conduction_bottom_at": "zone-boundary point k = (1, 0, −0.5)", "valence_spin_splitting_meV": 0, "valence_spin_splitting_coefficient_α_eV_Å": 0, "conduction_spin_splitting_meV": 0, "conduction_spin_splitting_coefficient_α_eV_Å": 0}, "ground_state": {"method": "r²SCAN+rVV10", "program": "dft", "energy_above_hull_meV_per_atom": 4, "magnetic_order": "none"}, "notes_on_the_results": {"notes": ["Without the coupling, the valence edge at the zone-boundary point k = (1, 0, 0) has three levels within 471 meV. With it, the second pair of levels there lies 275 meV lower than the first, and the third 601 meV lower. The closest fit to one threefold level has a split-off energy of 331 meV. That doesn't count as a value, since levels so far apart may be unrelated, and fit by chance.", "Without the coupling, the conduction edge isn't a threefold level that lies clear of the other bands, so it gets no split-off energy."]}, "run_times": {"this_property": ["r²SCAN single point, 2 runs (12 atoms): 13 s (24 k-points) and 32 s (100 k-points) on 4 vCPUs (Intel Xeon).", "r²SCAN single point with band energies (12 atoms, 24 k-points, bands at 74 k-points): 10 s on 16 vCPUs (AMD EPYC).", "r²SCAN single point with band energies (12 atoms, 24 k-points, bands at 33 k-points): 30 s on 4 vCPUs (Intel Xeon).", "r²SCAN+SOC single point with band energies (12 atoms, 24 k-points, with a search for the band edges over many further k-points): 21 s on 16 vCPUs (AMD EPYC).", "Together these used 13 vCPU-minutes."]}}